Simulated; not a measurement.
{"formula": "CsRbSiSeS2", "space_group": "C2/m", "property": "relaxed structure and formation energy", "method": {"name": "r²SCAN+rVV10", "program": "dft"}, "notes": ["A learned potential took the relaxation's first steps, and DFT finished it. No distortion of lower symmetry was looked for, except any that an order of spins or orbitals brings, so the crystal may be unstable against one.", "The hull is built from a list of measured and predicted phases of these elements, in the same method. Most of those were relaxed by a learned potential and then loosely by DFT, which in a few left the potential's cell as it was.", "A label such as S1 counts that element's sites, in the structure's order.", "The formation energy is relative to bcc Cs, bcc Rb, diamond Si, trigonal Se and orthorhombic S₈.", "Our list of phases has no other structure of this formula, so none was compared.", "The gap in r²SCAN+rVV10 is typically 20 to 30% too narrow, by our tests."], "structure": {"cell": {"a": 13.646, "b": 7.028, "c": 9.939, "beta": 126.74}, "sites": [["Cs", "4i", 0.2111, 0, 0.8257], ["Rb", "4i", 0.425, 0, 0.6424], ["Si", "4i", 0.116, 0, 0.1774], ["Se", "4i", 0.1119, 0, 0.3971], ["S", "4g", 0, 0.23, 0], ["S", "4i", 0.2884, 0, 0.2322]], "relaxed_in": "r²SCAN+rVV10", "before_relaxation": {"source": "a calculated one from the Open Quantum Materials Database", "space_group": "C2/m", "cell": {"a": 13.996, "b": 7.159, "c": 10.196, "beta": 127.16}, "sites": [["Cs", "4i", 0.2053, 0, 0.8199], ["Rb", "4i", 0.4208, 0, 0.6339], ["Si", "4i", 0.1156, 0, 0.1734], ["Se", "4i", 0.1142, 0, 0.3926], ["S", "4g", 0, 0.2271, 0], ["S", "4i", 0.2848, 0, 0.2257]]}}, "values": {"formation_energy_eV_per_atom": -1.287, "energy_above_hull_meV_per_atom": 0, "cohesive_energy_eV_per_atom": 3.83, "band_gap_eV": 2.99, "gap_is_direct": false, "least_direct_gap_eV": 3.04, "density_g_per_cm3": 3.39, "volume_Å3_per_atom": 31.83, "magnetic_order": "none", "dimensions_of_bonding": 3, "is_polar": false, "nearest_neighbours_Å": {"Si–S": 2.07, "Si–Se": 2.22, "Rb–S": 3.32, "Cs–S": 3.51}, "neighbours": {"Cs": "5 S (1 at 3.51, 2 at 3.56 and 2 at 3.74 Å) and 2 Se at 3.56 and 3.62 Å [2 more S at 4.46 Å]", "Rb": "4 S (2 at 3.32 and 2 at 3.60 Å) and 3 Se (1 at 3.43 and 2 at 3.54 Å)", "Si": "3 S (1 at 2.07 and 2 at 2.21 Å) and 1 Se at 2.22 Å [SiS₃Se tetrahedron, angles 94 to 116°]", "Se": "1 Si at 2.22 Å, 3 Rb (1 at 3.43 and 2 at 3.54 Å) and 2 Cs at 3.56 and 3.62 Å", "S1": "2 Si at 2.21 Å (86° apart), 2 Rb at 3.60 Å and 2 Cs at 3.74 Å", "S2": "1 Si at 2.07 Å, 2 Rb at 3.32 Å and 3 Cs (1 at 3.51 and 2 at 3.56 Å)"}, "shortest_distances_of_other_pairs_Å": {"Si–Si": 3.02, "Rb–Si": 3.98}, "lowest_mixture_of_other_formulas": [{"formula": "Rb2SiSeS2", "space_group": "C2/m", "share_of_atoms": 0.333, "formation_energy_eV_per_atom": -1.267, "structure_is_from": "OQMD"}, {"formula": "CsRbSiS3", "space_group": "C2/m", "share_of_atoms": 0.333, "formation_energy_eV_per_atom": -1.34, "structure_is_from": "OQMD"}, {"formula": "Cs2SiSe2S", "space_group": "C2/m", "share_of_atoms": 0.333, "formation_energy_eV_per_atom": -1.249, "structure_is_from": "OQMD"}], "energy_above_that_mixture_meV_per_atom": -2}, "notes_on_the_results": {"notes": ["Through its 1 Se and 3 S, Si shares an edge with 1 Si. That count leaves out Cs and Rb.", "No moments survive from a start with parallel spins.", "The band gap is indirect, from the zone-boundary point k = (1, 0, 0) to the zone-boundary point k = (1, 0, −0.5). The least direct gap lies at the zone-boundary point k = (1, 0, −0.5). Here k is in the reciprocal axes of the conventional cell."], "on_the_method": {"known_error": "On compounds with a large volume per atom in our tests, it missed measured formation enthalpies by 0.06 eV per atom and volumes by 1.7% on average. Its competing phases and elements may have used any of our builds. Put on one zero, their energies agreed within 0.13 meV per atom in nine of ten, but about one magnetic run in fifty ended in another state."}}, "run_times": {"relaxation_and_ground_state": ["The learned potential PET-MAD, first guess at the structure, which DFT may not use (12 atoms): 15 s on 4 vCPUs (AMD EPYC).", "r²SCAN+rVV10 single point (12 atoms, 30 k-points, spin-polarised): 25 s on 4 vCPUs (Intel Xeon).", "r²SCAN+rVV10 single point (12 atoms, 108 k-points): 6 s on 16 vCPUs (AMD EPYC).", "r²SCAN+rVV10 relaxation (12 atoms, 30 k-points, 6 steps): 11 s on 16 vCPUs (AMD EPYC).", "r²SCAN+rVV10 single point with band energies (12 atoms, 30 k-points, bands at 63 k-points): 18 s on 16 vCPUs (AMD EPYC).", "r²SCAN+rVV10 single point with band energies (12 atoms, 30 k-points, bands at 10 k-points): 27 s on 4 vCPUs (Intel Xeon).", "Together these used 14 vCPU-minutes."]}}